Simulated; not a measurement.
{"series": "A radical breaks one of a surface atom's bonds (the etchant: CF₃; the surface: amorphous SiO₂ with 4.1 F per nm²; the site: 1; the bond: to *O (a back bond); the atom's end groups: F₃; the atom's bonds to the solid: 1; the earlier steps: 2 × HF)", "what_changes": "the atom that the radical attacks", "about": "These values are gathered from the members' own records, and the series may have further members that aren't given here. A pair of members is compared in the methods that have both. The methods disagree on it if two put it in opposite orders, each by more than any stated margin, and it's otherwise too close to tell if one is within that margin. Signs are counted likewise. A percentage is null where the mean size is within the margin. Agreement between methods doesn't show that they're right.", "quantities": [{"quantity": "the adsorption energy, in eV", "methods_and_checks": [{"for": ["its neighbour"], "about": "Plane-wave PAW DFT on slabs in the DFT code, with no zero-point terms. A learned potential proposed the structures, r²SCAN+rVV10 converged them, and any other method is a single point on those. For five abstractions of H from silanes and germane by H or Br atoms in the gas, whose measured activation energies are 0.03 to 0.22 eV, r²SCAN+rVV10 and HSE06-D3(BJ) gave no barrier, and CCSD(T) on r²SCAN+rVV10's paths was 67% too low, so all missed our mark. The highest step of one atom's removal didn't predict the measured activation energies of eight whole etches of Si and SiO₂, and missed our mark. Three of those, all by halogens or their atoms, had a stage for which no path to a stable product was found, and the other five were off by 0.8 eV on average (about 80%). RPBE has no dispersion term, so can put a state that dispersion binds, as it does a large adsorbed molecule, far too high. The methods' agreement is therefore also counted without it."}, {"for": ["the reacting one"], "about": "Plane-wave PAW DFT on slabs in the DFT code, with no zero-point terms. A learned potential proposed the structures, r²SCAN+rVV10 converged them, and any other method is a single point on those. For five abstractions of H from silanes and germane by H or Br atoms in the gas, whose measured activation energies are 0.03 to 0.22 eV, r²SCAN+rVV10 and HSE06-D3(BJ) gave no barrier, and CCSD(T) on r²SCAN+rVV10's paths was 67% too low, so all missed our mark. The highest step of one atom's removal didn't predict the measured activation energies of eight whole etches of Si and SiO₂, and missed our mark. Three of those, all by halogens or their atoms, had a stage for which no path to a stable product was found, and the other five were off by 0.8 eV on average (about 80%). RPBE has no dispersion term, so can put a state that dispersion binds, as it does a large adsorbed molecule, far too high. The methods' agreement is therefore also counted without it. A value “on a cluster” is a hybrid's on the slab, corrected to the named method on a cluster that is cut from it, and so isn't independent of that hybrid's."}], "members": [{"member": "its neighbour", "note": "Its own record lists a doubt.", "r²SCAN+rVV10": -0.28, "HSE06-D3(BJ)": -0.18, "rev-vdW-DF2": -0.18, "RPBE": 0.23, "ωB97M-V": -0.25}, {"member": "the reacting one", "note": "Its own record lists a doubt.", "r²SCAN+rVV10": -0.28, "CCSD(T) on a cluster": -0.13, "HSE06-D3(BJ)": -0.13, "rev-vdW-DF2": -0.15, "RPBE": 0.38, "ωB97M-V on a cluster": -0.14}], "agreement": {"margin": 0.03, "all methods but RPBE and CCSD(T) on a cluster and ωB97M-V on a cluster": {"on_each_member's_sign": {"agree": 2, "disagree": 0}, "on_each_pair's_order": {"agree": 0, "disagree": 0, "too_close_to_tell": 1}}, "all methods": {"on_each_member's_sign": {"agree": 0, "disagree": 2}, "on_each_pair's_order": {"agree": 0, "disagree": 0, "too_close_to_tell": 1}}, "HSE06-D3(BJ) against r²SCAN+rVV10": {"on_each_member's_sign": {"agree": 2, "disagree": 0}, "on_each_pair's_order": {"agree": 0, "disagree": 0, "too_close_to_tell": 1}, "mean_difference": 0.125, "mean_absolute_difference_as_percent_of_the_mean_size": 44.6, "mean_absolute_difference_in_changes_between_members_as_percent_of_their_mean_size": null}, "rev-vdW-DF2 against r²SCAN+rVV10": {"on_each_member's_sign": {"agree": 2, "disagree": 0}, "on_each_pair's_order": {"agree": 0, "disagree": 0, "too_close_to_tell": 1}, "mean_difference": 0.115, "mean_absolute_difference_as_percent_of_the_mean_size": 41.1, "mean_absolute_difference_in_changes_between_members_as_percent_of_their_mean_size": null}, "RPBE against r²SCAN+rVV10": {"on_each_member's_sign": {"agree": 0, "disagree": 2}, "on_each_pair's_order": {"agree": 0, "disagree": 0, "too_close_to_tell": 1}, "mean_difference": 0.585, "mean_absolute_difference_as_percent_of_the_mean_size": 208.9, "mean_absolute_difference_in_changes_between_members_as_percent_of_their_mean_size": null}}}, {"quantity": "the reaction energy, in eV", "methods_and_checks": [{"for": ["its neighbour"], "about": "Plane-wave PAW DFT on slabs in the DFT code, with no zero-point terms. A learned potential proposed the structures, r²SCAN+rVV10 converged them, and any other method is a single point on those. For five abstractions of H from silanes and germane by H or Br atoms in the gas, whose measured activation energies are 0.03 to 0.22 eV, r²SCAN+rVV10 and HSE06-D3(BJ) gave no barrier, and CCSD(T) on r²SCAN+rVV10's paths was 67% too low, so all missed our mark. The highest step of one atom's removal didn't predict the measured activation energies of eight whole etches of Si and SiO₂, and missed our mark. Three of those, all by halogens or their atoms, had a stage for which no path to a stable product was found, and the other five were off by 0.8 eV on average (about 80%). RPBE has no dispersion term, so can put a state that dispersion binds, as it does a large adsorbed molecule, far too high. The methods' agreement is therefore also counted without it."}, {"for": ["the reacting one"], "about": "Plane-wave PAW DFT on slabs in the DFT code, with no zero-point terms. A learned potential proposed the structures, r²SCAN+rVV10 converged them, and any other method is a single point on those. For five abstractions of H from silanes and germane by H or Br atoms in the gas, whose measured activation energies are 0.03 to 0.22 eV, r²SCAN+rVV10 and HSE06-D3(BJ) gave no barrier, and CCSD(T) on r²SCAN+rVV10's paths was 67% too low, so all missed our mark. The highest step of one atom's removal didn't predict the measured activation energies of eight whole etches of Si and SiO₂, and missed our mark. Three of those, all by halogens or their atoms, had a stage for which no path to a stable product was found, and the other five were off by 0.8 eV on average (about 80%). RPBE has no dispersion term, so can put a state that dispersion binds, as it does a large adsorbed molecule, far too high. The methods' agreement is therefore also counted without it. A value “on a cluster” is a hybrid's on the slab, corrected to the named method on a cluster that is cut from it, and so isn't independent of that hybrid's."}], "members": [{"member": "its neighbour", "note": "Its own record lists a doubt.", "r²SCAN+rVV10": 1.38, "HSE06-D3(BJ)": 1.43, "rev-vdW-DF2": 1.17, "RPBE": 1.16, "ωB97M-V": 1.34}, {"member": "the reacting one", "note": "Its own record lists a doubt. It's to the lowest product found. The path's own is +2.98 eV in r²SCAN+rVV10.", "r²SCAN+rVV10": 2.85, "CCSD(T) on a cluster": 2.96, "HSE06-D3(BJ)": 2.85, "rev-vdW-DF2": 2.54, "RPBE": 1.9, "ωB97M-V on a cluster": 2.79}], "agreement": {"margin": 0.03, "all methods but RPBE and CCSD(T) on a cluster and ωB97M-V on a cluster": {"on_each_member's_sign": {"agree": 2, "disagree": 0}, "on_each_pair's_order": {"agree": 1, "disagree": 0}}, "all methods": {"on_each_member's_sign": {"agree": 2, "disagree": 0}, "on_each_pair's_order": {"agree": 1, "disagree": 0}}, "HSE06-D3(BJ) against r²SCAN+rVV10": {"on_each_member's_sign": {"agree": 2, "disagree": 0}, "on_each_pair's_order": {"agree": 1, "disagree": 0}, "mean_difference": 0.025, "mean_absolute_difference_as_percent_of_the_mean_size": 1.2, "mean_absolute_difference_in_changes_between_members_as_percent_of_their_mean_size": 3.4}, "rev-vdW-DF2 against r²SCAN+rVV10": {"on_each_member's_sign": {"agree": 2, "disagree": 0}, "on_each_pair's_order": {"agree": 1, "disagree": 0}, "mean_difference": -0.26, "mean_absolute_difference_as_percent_of_the_mean_size": 12.3, "mean_absolute_difference_in_changes_between_members_as_percent_of_their_mean_size": 6.8}, "RPBE against r²SCAN+rVV10": {"on_each_member's_sign": {"agree": 2, "disagree": 0}, "on_each_pair's_order": {"agree": 1, "disagree": 0}, "mean_difference": -0.585, "mean_absolute_difference_as_percent_of_the_mean_size": 27.7, "mean_absolute_difference_in_changes_between_members_as_percent_of_their_mean_size": 49.7}}}]}